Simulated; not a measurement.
{"formula": "Sn2TeS3", "space_group": "C2/m", "property": "infrared spectrum", "method": {"name": "r²SCAN+rVV10, from the harmonic vibrations at Γ and the Born charges, with the response to a field in r²SCAN", "program": "dft", "known_error": "In our tests of r²SCAN on 200 measured infrared and Raman lines of 41 crystals, half of the frequencies were within 1.6% and nine in ten within 7%, soft ones worst, but no intensity was compared with a measurement."}, "notes": ["By symmetry, the optical modes are 10Ag + 8Bg, seen in Raman spectra alone; and 6Au + 9Bu, seen in infrared spectra alone.", "Only a few kinds of bond are examined in naming a mode's motion, so it may also stretch others.", "The lines are at their harmonic, transverse frequencies. Stability away from Γ wasn't calculated. Intensities are areas, averaged over directions and for a mole of the formula as it's written. A relative one has the largest as 100, and is null where symmetry forbids the line. Brackets give the direction of the field that is absorbed. Only the main shares of the kinetic energy are given.", "The values leave out spin–orbit coupling.", "The remaining notes are on the crystal's structure and ground state.", "Without spin–orbit coupling, a narrow gap in r²SCAN+rVV10 of a compound of Sb, Te, Hg or Tl can be too wide as well as too narrow."], "caution": "The crystal's structure or ground state is in some doubt; see the notes after the results.", "structure": {"cell": {"a": 12.514, "b": 7.539, "c": 9.026, "beta": 133.59}, "sites": [["Sn", "4g", 0, 0.2456, 0], ["Sn", "4i", 0.2509, 0, 0.4963], ["Te", "4i", 0.4339, 0, 0.1658], ["S", "4i", 0.0287, 0, 0.8306], ["S", "8j", 0.2196, 0.2469, 0.6673]], "relaxed_in": "r²SCAN+rVV10", "starting_structure": "a calculated one from the Open Quantum Materials Database"}, "values": {"infrared_active_lines": 15, "strongest_line_cm-1": 187, "its_intensity_km_per_mol": 734, "total_intensity_km_per_mol": 2423, "highest_polar_longitudinal_frequency_cm-1": 324, "lines": [{"frequency_cm-1": 62, "symmetry": "Bg", "relative_intensity": null, "raman_active": true, "kinetic_energy": "Sn 54%, Te 42%"}, {"frequency_cm-1": 66, "symmetry": "Ag", "relative_intensity": null, "raman_active": true, "kinetic_energy": "Sn 58%, Te 36%"}, {"frequency_cm-1": 67, "symmetry": "Bu (⊥ b)", "relative_intensity": 0, "raman_active": false, "kinetic_energy": "Sn 73%, Te 18%"}, {"frequency_cm-1": 77, "symmetry": "Ag", "relative_intensity": null, "raman_active": true, "kinetic_energy": "Sn 61%, Te 29%"}, {"frequency_cm-1": 83, "symmetry": "Bg", "relative_intensity": null, "raman_active": true, "kinetic_energy": "Sn 79%"}, {"frequency_cm-1": 83, "symmetry": "Au (∥ b)", "relative_intensity": 0, "raman_active": false, "kinetic_energy": "Sn 71%, Te 19%"}, {"frequency_cm-1": 114, "symmetry": "Bg", "relative_intensity": null, "raman_active": true, "kinetic_energy": "Te 41%, Sn 37%, S 22%"}, {"frequency_cm-1": 119, "symmetry": "Ag", "relative_intensity": null, "raman_active": true, "kinetic_energy": "Te 66%, Sn 32%"}, {"frequency_cm-1": 121, "symmetry": "Bu (⊥ b)", "relative_intensity": 10, "raman_active": false, "kinetic_energy": "Te 50%, Sn 29%, S 21%"}, {"frequency_cm-1": 131, "symmetry": "Au (∥ b)", "relative_intensity": 17, "raman_active": false, "kinetic_energy": "Te 49%, Sn 44%"}, {"frequency_cm-1": 134, "symmetry": "Ag", "relative_intensity": null, "raman_active": true, "kinetic_energy": "Sn 51%, Te 42%"}, {"frequency_cm-1": 138, "symmetry": "Bu (⊥ b)", "relative_intensity": 2, "raman_active": false, "kinetic_energy": "Te 45%, Sn 43%"}, {"frequency_cm-1": 160, "symmetry": "Bg", "relative_intensity": null, "raman_active": true, "kinetic_energy": "Sn 71%, S 27%"}, {"frequency_cm-1": 176, "symmetry": "Bu (⊥ b)", "relative_intensity": 3, "raman_active": false, "kinetic_energy": "Sn 49%, S 27%, Te 24%"}, {"frequency_cm-1": 186, "symmetry": "Bg", "relative_intensity": null, "raman_active": true, "kinetic_energy": "S 90%", "motion": "stretches Sn–S"}, {"frequency_cm-1": 187, "symmetry": "Bu (⊥ b)", "relative_intensity": 100, "raman_active": false, "kinetic_energy": "S 74%, Sn 26%", "motion": "stretches Sn–S"}, {"frequency_cm-1": 188, "symmetry": "Ag", "relative_intensity": null, "raman_active": true, "kinetic_energy": "Sn 53%, S 26%, Te 21%"}, {"frequency_cm-1": 189, "symmetry": "Au (∥ b)", "relative_intensity": 73, "raman_active": false, "kinetic_energy": "S 84%, Sn 16%", "motion": "stretches Sn–S"}, {"frequency_cm-1": 214, "symmetry": "Ag", "relative_intensity": null, "raman_active": true, "kinetic_energy": "S 90%", "motion": "stretches Sn–S"}, {"frequency_cm-1": 218, "symmetry": "Au (∥ b)", "relative_intensity": 44, "raman_active": false, "kinetic_energy": "S 86%", "motion": "stretches Sn–S"}, {"frequency_cm-1": 231, "symmetry": "Bg", "relative_intensity": null, "raman_active": true, "kinetic_energy": "S 88%", "motion": "stretches Sn–S"}, {"frequency_cm-1": 238, "symmetry": "Au (∥ b)", "relative_intensity": 5, "raman_active": false, "kinetic_energy": "S 97%", "motion": "stretches Sn–S"}, {"frequency_cm-1": 241, "symmetry": "Bu (⊥ b)", "relative_intensity": 36, "raman_active": false, "kinetic_energy": "S 88%", "motion": "stretches Sn–S"}, {"frequency_cm-1": 244, "symmetry": "Ag", "relative_intensity": null, "raman_active": true, "kinetic_energy": "S 93%", "motion": "stretches Sn–S"}, {"frequency_cm-1": 251, "symmetry": "Bg", "relative_intensity": null, "raman_active": true, "kinetic_energy": "S 76%, Sn 21%", "motion": "stretches Sn–S"}, {"frequency_cm-1": 251, "symmetry": "Ag", "relative_intensity": null, "raman_active": true, "kinetic_energy": "S 76%, Sn 24%", "motion": "stretches Sn–S"}, {"frequency_cm-1": 261, "symmetry": "Bu (⊥ b)", "relative_intensity": 0, "raman_active": false, "kinetic_energy": "S 74%, Sn 24%", "motion": "stretches Sn–S"}, {"frequency_cm-1": 277, "symmetry": "Au (∥ b)", "relative_intensity": 15, "raman_active": false, "kinetic_energy": "S 96%", "motion": "stretches Sn–S"}, {"frequency_cm-1": 286, "symmetry": "Ag", "relative_intensity": null, "raman_active": true, "kinetic_energy": "S 99%", "motion": "stretches Sn–S"}, {"frequency_cm-1": 288, "symmetry": "Bg", "relative_intensity": null, "raman_active": true, "kinetic_energy": "S 81%, Sn 19%", "motion": "stretches Sn–S"}, {"frequency_cm-1": 294, "symmetry": "Bu (⊥ b)", "relative_intensity": 2, "raman_active": false, "kinetic_energy": "S 90%", "motion": "stretches Sn–S"}, {"frequency_cm-1": 300, "symmetry": "Ag", "relative_intensity": null, "raman_active": true, "kinetic_energy": "S 92%", "motion": "stretches Sn–S"}, {"frequency_cm-1": 312, "symmetry": "Bu (⊥ b)", "relative_intensity": 23, "raman_active": false, "kinetic_energy": "S 65%, Sn 34%", "motion": "stretches Sn–S"}]}, "ground_state": {"method": "r²SCAN+rVV10", "program": "dft", "energy_above_hull_meV_per_atom": 40, "magnetic_order": "none"}, "notes_on_the_results": {"notes": ["The Born charges, as means over directions and each element's atoms, are 3.97 for Sn, −1.39 for Te and −2.18 for S. A line's dipole needn't follow from the mean Born charges, since their principal values run from 1.88 to 5.29 for Sn, from −1.91 to −0.50 for Te and from −3.11 to −0.89 for S.", "The remaining notes are on the crystal's structure and ground state.", "The crystal's relaxation moved far from the starting structure.", "The crystal's relaxation began in space group P-1 with 12 atoms in the primitive cell, and ended within 0.03 Å of the higher symmetry of space group C2/m."]}, "run_times": {"this_property": ["r²SCAN+rVV10 finite-difference Γ-point phonons with their ground state (12 atoms, 80 k-points): 5.0 min on 16 vCPUs (Intel Xeon).", "r²SCAN DFPT permittivity and Born charges with their ground state (12 atoms, 80 k-points, further k-points of its own for the field's response): 50 s on 16 vCPUs (AMD EPYC).", "Together these used 94 vCPU-minutes."]}}